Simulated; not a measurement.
{"formula": "La3NiAlS7", "space_group": "P6_3", "property": "lattice thermal conductivity", "of": {"temperature_K": 600}, "method": {"name": "the phonons' Boltzmann equation with three-phonon, four-phonon and isotope scattering but none by spins, and wave-like tunnelling between branches, on forces from r²SCAN", "program": "The DFT code, phono3py 4.13 and FourPhonon 1.3, with our own scripts for the force constants", "known_error": "In our test of r²SCAN near 300 K on 7 crystals with such strongly damped phonons, it was typically a factor of 1.4 from the measured value, and mostly too low. None of those was a metal or a magnet, or held hydrogen."}, "notes": ["The crystal is taken as perfectly ordered, and any mixing of its elements on one kind of site, as in a solid solution, would usually lower the conductivity, and greatly if their masses differ widely.", "The conductivity is a mean over directions, for the perfect lattice as it is at 0 K, whether or not that survives to this temperature.", "The force constants were fitted to the forces in 58 randomly displaced supercells, with Born charges found by perturbation theory with PBEsol+U, on the crystal as relaxed in that, with a U of 6.2 eV on Ni.", "The forces are those of the antiferromagnetic state that was calculated, at 0 K. Heat that the spins carry is left out, and so is their scattering of phonons. That scattering would lower the lattice's part, above all where the spins are disordered. In our test at 300 K, MnF₂, MnO and MnTe, and NiO and Fe₂O₃ with a U, came out at 0.7 to 1.4 times their measured conductivities, but Cr₂O₃ at 3.4 times.", "The strongest bonds set the cubic forces' share, which says little of a loosely held atom.", "The carriers' medians are weighted by the heat that each mode carries, and that of the free path needn't be the product of the other two. These medians follow whichever modes still carry the heat, so more scattering can raise them.", "Branches are counted from the lowest at each wavevector.", "The phonons' mesh has 225 wavevectors, and a listed mode's share of the heat is that of all its equivalent wavevectors together. The modes nearest Γ also stand for the longer waves that the mesh misses, so their shares, and those of the lowest frequencies, depend on the mesh.", "Tunnelling between branches is in the conductivity, and is left out of the shares of the heat and of the medians.", "The grains' walls are taken to scatter every phonon. The values by axis within one grain have the bulk crystal's tunnelling.", "An element's sites are numbered in the order in which the structure lists them.", "The heat capacity and the diffusivity too are the vibrations' alone.", "Wavevectors q are in the reciprocal axes of the conventional cell.", "The remaining notes are on the crystal's structure and ground state.", "r²SCAN can choose the wrong magnetic order, or give one to a crystal that really has none."], "caution": "Some of these results are doubtful; see the notes after them.", "values": {"conductivity_W_per_m_K": 1.0, "conductivity_by_axis_W_per_m_K": {"a": 0.9, "b": 0.9, "c": 1.3}, "isotopically_pure_conductivity_W_per_m_K": 1.0, "conductivity_in_100_nm_grains_W_per_m_K": 0.85, "conductivity_by_axis_within_one_100_nm_grain_W_per_m_K": {"a": 0.75, "b": 0.75, "c": 1.0}, "frequency_below_which_heat_is_carried_in_100_nm_grains_cm-1": {"50%": 38, "90%": 103}, "percent_of_heat_by_the_lowest_three_branches_in_100_nm_grains": 72, "lattice_thermal_diffusivity_mm2_per_s": 0.57, "isochoric_heat_capacity_MJ_per_m3_K": 1.78, "heat_carriers": {"median_free_path_nm": 23, "median_speed_km_per_s": 2.5, "median_lifetime_ps": 7.1, "percent_of_heat_capacity_that_carries_half_the_heat": 0.39}, "frequency_below_which_heat_is_carried_cm-1": {"50%": 35, "90%": 84}, "percent_of_heat_by_frequency_cm-1": {"0 to 40": 61, "40 to 60": 19, "60 to 80": 9, "80 to 100": 3, "100 to 120": 2, "120 to 140": 2, "over 140": 4}, "percent_of_heat_by_branch": {"1": 28, "2": 25, "3": 25, "4": 3, "5": 2, "6": 2, "7 to 72": 15}, "modes_that_carry_the_most_heat": [{"branch": 3, "at": "q = (1/5, 0, 1/9)", "equivalent_wavevectors": 12, "frequency_cm-1": 45, "speed_km_per_s": 3.9, "lifetime_ps": 6.4, "percent_of_heat": 8.1}, {"branch": 3, "at": "q = (1/5, 0, 0)", "equivalent_wavevectors": 6, "frequency_cm-1": 35, "speed_km_per_s": 3.9, "lifetime_ps": 9.8, "percent_of_heat": 7.6}, {"branch": 1, "at": "q = (1/5, 0, 0)", "equivalent_wavevectors": 6, "frequency_cm-1": 21, "speed_km_per_s": 2.7, "lifetime_ps": 20, "percent_of_heat": 7.1}, {"branch": 2, "at": "q = (1/5, 0, 1/9)", "equivalent_wavevectors": 12, "frequency_cm-1": 27, "speed_km_per_s": 2.6, "lifetime_ps": 12, "percent_of_heat": 6.4}, {"branch": 3, "at": "q = (0, 0, 1/9)", "equivalent_wavevectors": 2, "frequency_cm-1": 25, "speed_km_per_s": 4.1, "lifetime_ps": 27, "percent_of_heat": 6.4}, {"branch": 2, "at": "q = (1/5, 0, 0)", "equivalent_wavevectors": 6, "frequency_cm-1": 22, "speed_km_per_s": 2.7, "lifetime_ps": 18, "percent_of_heat": 6.3}, {"branch": 1, "at": "q = (1/5, 0, 1/9)", "equivalent_wavevectors": 12, "frequency_cm-1": 20, "speed_km_per_s": 2.1, "lifetime_ps": 15, "percent_of_heat": 5.7}, {"branch": 1, "at": "q = (1/5, 0, 2/9)", "equivalent_wavevectors": 12, "frequency_cm-1": 32, "speed_km_per_s": 2.5, "lifetime_ps": 8.7, "percent_of_heat": 3.5}], "heat_capacity_weighted_anharmonic_linewidth_percent_of_frequency": 5.2, "cubic_forces_at_classical_thermal_displacements_percent_of_harmonic": 25, "four_phonon_percent_of_heat_carrying_phonons_scattering": 8, "tunnelling_percent_of_conductivity": 25}, "structure": {"cell": {"a": 10.134, "c": 6.13}, "sites": [["La", "6c", 0.1439, 0.3736, 0], ["Ni", "2a", 0, 0, 0.3053], ["Al", "2b", "1/3", "2/3", 0.4229], ["S", "2b", "1/3", "2/3", 0.7846], ["S", "6c", 0.0875, 0.2227, 0.5644], ["S", "6c", 0.0999, 0.579, 0.2793]], "relaxed_in": "r²SCAN", "starting_structure": "a calculated one from the Materials Project"}, "ground_state": {"method": "r²SCAN", "program": "dft", "energy_above_hull_meV_per_atom": 0, "magnetic_order": "antiferromagnetic"}, "notes_on_the_results": {"notes": ["The conductivity would be 7% higher without four-phonon scattering, and unchanged in the relaxation-time approximation.", "Our own correction for the longest sound waves, which phono3py's mesh samples poorly, gives 15% of the conductivity.", "Tunnelling isn't calculated again for the mean values without four-phonon scattering, with one isotope of each element and in grains, but is held at 0.26 W/(m K).", "By the fitted force constants, the lowest optical mode at Γ is 51 cm⁻¹, moving the atoms mostly perpendicular to c, with 83% of its kinetic energy on La and 15% on S; and the lowest mode of the waves that double the cell, at M, is 41 cm⁻¹, moving the atoms mostly perpendicular to c, with 78% of its kinetic energy on La and 19% on S (11% on S3).", "At 600 K its phonons are strongly damped. Heat then also shifts their frequencies, which is left out, and can change the value by a third or more.", "A separate calculation of its harmonic spectrum, by frozen waves, found no imaginary mode at its own wavevectors.", "The remaining notes are on the crystal's structure and ground state.", "Without a U, the gap in r²SCAN of a compound with moments on an open d shell can be several times too narrow."]}, "run_times": {"this_property": ["Drawing of randomly displaced supercells: 2 s on 4 vCPUs (AMD EPYC).", "r²SCAN single point, 62 runs (spin-polarised): from 26 s (72 atoms, 3 k-points) to 4.1 min (120 atoms, 12 k-points) on 16 vCPUs, summing to 62 min.", "PBEsol+U single point (24 atoms, 36 k-points, spin-polarised): 52 s on 4 vCPUs (AMD EPYC).", "PBEsol+U single point (24 atoms, 112 k-points, spin-polarised): 29 s on 16 vCPUs (AMD EPYC).", "PBEsol+U relaxation (24 atoms, 36 k-points, spin-polarised, 6 steps): 38 s on 16 vCPUs (AMD EPYC).", "PBEsol+U single point with band energies, 2 runs (24 atoms, 112 k-points, spin-polarised): 59 s (bands at 35 k-points) and 66 s (bands at 33 k-points) on 16 vCPUs (AMD EPYC).", "PBEsol+U DFPT permittivity and Born charges with their ground state (24 atoms, 45 k-points, 288-point k-mesh for the field's response in a reduced basis, spin-polarised): 11 min on 32 vCPUs (Intel Xeon).", "phono3py and FourPhonon, phonon Boltzmann transport with three-phonon scattering and randomly sampled four-phonon processes, after a fit of force constants to given forces (24 atoms, 225 three-phonon q-points): 7.2 min on 16 vCPUs (Intel Xeon).", "Together these used 25 vCPU-hours."]}}